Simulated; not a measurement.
{"formula": "ZnZrNb2O8", "space_group": "P2", "property": "Bader charges", "method": {"name": "r²SCAN, with Bader's analysis of the density", "program": "our DFT code", "known_error": "In our tests on over 100 crystals, our DFT code's and VASP's mean charges of an element differed by 0.01 e in the median, and by about 0.3 e at most, in perchlorates, where our DFT code's match a calculation with all the electrons."}, "notes": ["Sites are numbered by element in the order of the structure's list, and are given only where an element's atoms differ by 0.05 e or more.", "A Bader charge is not an oxidation state: in a salt it's usually smaller, and in an alloy it also counts how the atoms share the space.", "Our own script averages the atoms' charges, and gives any maximum of the density on a bond between two like atoms of a non-metal or metalloid to those atoms.", "The remaining notes are on the crystal's structure and ground state.", "In a wide-gap oxide of Ti, V, Nb, Ta, Mo or W, the gap in r²SCAN is typically 0 to 15% below the measured edge of absorption, by our tests."], "structure": {"cell": {"a": 4.822, "b": 5.733, "c": 5.06, "beta": 91.12}, "sites": [["Zn", "1a", 0, 0, 0], ["Zr", "1b", 0, 0.3766, 0.5], ["Nb", "1c", 0.5, 0.5244, 0], ["Nb", "1d", 0.5, 0.8899, 0.5], ["O", "2e", 0.233, 0.0843, 0.3406], ["O", "2e", 0.2424, 0.3191, 0.838], ["O", "2e", 0.2771, 0.5901, 0.3168], ["O", "2e", 0.285, 0.8039, 0.8114]], "relaxed_in": "r²SCAN", "starting_structure": "a calculated one from the Materials Project"}, "values": {"mean_charges_e": {"Zn": 1.43, "Zr": 2.73, "Nb": 2.87, "O": -1.24}, "charges_of_unlike_sites_e": {"O1": -1.22, "O2": -1.22, "O3": -1.28, "O4": -1.24}, "mean_basin_volumes_Å3": {"Zn": 9.1, "Zr": 10.1, "Nb": 9.1, "O": 12.8}}, "ground_state": {"method": "r²SCAN", "program": "our DFT code", "energy_above_hull_meV_per_atom": 17, "magnetic_order": "none"}, "run_times": {"this_property": ["Our DFT code, r²SCAN single point with Bader charges (12 atoms, 300 k-points): 36 s on 4 vCPUs (AMD EPYC)."]}}